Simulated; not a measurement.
{"formula": "Ba3CaIr2O9", "space_group": "P-3m1", "property": "surface energy and work function", "of": {"face": "(1 0 -1 0)", "terminations": ["half a plane of O, with BaIr at 0.78 Å beneath it as cut", "half a plane of O, with BaCaO at 0.90 Å beneath it as cut"]}, "method": {"name": "r²SCAN on a slab", "program": "dft", "known_error": "In our r²SCAN tests on four faces of Fe and Ni, work functions were 0.25 to 1.0 eV too low, and Fe's mean surface energy matched measurement; other magnets' are untested."}, "notes": ["The surface stress is rough: in our test on one face of a metal, it went from 0.8 to 1.9 N/m with the mesh and the thickness.", "The moments are sizes, for each element's outermost atoms, however deep those lie. Each is within a sphere whose radius is about 0.4 of its atom's shortest bond, so a change in that bond at the face changes the value by that alone.", "The cut leaves half of one plane on each side, and a face that ends in a whole plane can have very different values.", "The cut breaks 24.0 Ba–O (2.88 to 2.96 Å), 4.8 Ca–O (2.24 Å) and 4.8 Ir–O (1.92 to 2.03 Å) bonds per nm², for the two new faces together.", "The slab's two sides differ, so its energy and stress are their means, and any pair of numbers is in the order of the terminations.", "The slab is bare and stoichiometric. A learned potential (PET-OMat) chose its cut and starting positions, from which r²SCAN relaxed it, with its middle held. A reconstruction may have been missed, and no other thickness was tried.", "The values leave out spin–orbit coupling.", "The remaining notes are on the crystal's structure and ground state.", "Without a U, r²SCAN can turn an insulating oxide or halide with moments into a metal.", "The magnetic orders were compared without spin–orbit coupling, which is strong on Ir, and can change which is lowest.", "r²SCAN can give a metal moments that are too large, or that the real one lacks, and can choose the wrong order."], "caution": "Some of these results are doubtful; see the notes after them.", "structure": {"cell": {"a": 5.826, "c": 7.165}, "sites": [["Ba", "1a", 0, 0, 0], ["Ba", "2d", "1/3", "2/3", 0.3349], ["Ca", "1b", 0, 0, 0.5], ["Ir", "2d", "1/3", "2/3", 0.8416], ["O", "3e", 0.5, 0, 0], ["O", "6i", 0.1787, 0.8213, 0.6861]], "relaxed_in": "r²SCAN", "starting_structure": "a calculated one from the Materials Project", "slab": {"atoms": 90, "thickness_A": 15.1, "surface_cell": {"a": 5.83, "b": 14.33, "gamma": 90.0}}}, "values": {"mean_surface_energy_J_per_m2": 1.37, "work_function_eV": [3.92, 4.02], "mean_tensile_surface_stress_averaged_over_directions_N_per_m": -0.5, "outer_atoms_move_out_from_slab_middle_A": [{"O": -0.33}, {"O": -0.26}], "moment_within_spheres_of_topmost_atoms_μB": [{"Ir": 0.92}, {"Ir": 0.93}], "their_moment_within_spheres_in_the_crystal_μB": [{"Ir": 0.8}, {"Ir": 0.8}]}, "ground_state": {"method": "r²SCAN", "program": "dft", "energy_above_hull_meV_per_atom": 2, "magnetic_order": "antiferromagnetic", "kind_of_order_is_decided_in_this_method": false}, "notes_on_the_results": {"notes": ["Those differ slightly, which adds to the error of any difference between the runs, and can by itself fail a check.", "The slab was started in the crystal's magnetic order, and no other was tried, but the spins of some Ir atoms near a face turned over.", "Another cut of this face gives 1.46 J/m², as the mean of its two sides.", "Another cut of this face gives 1.28 J/m², as the mean of its two sides.", "Another cut of this face gives 1.54 J/m².", "The remaining notes are on the crystal's structure and ground state.", "The magnetic order is undecided, since the lowest states are too close to rank with confidence.", "The Ir ions lie on a symmetry axis and, by a rough count from the net moment, may have their d level partly filled, and no run started from a Jahn–Teller distortion that alternates from ion to ion. So r²SCAN could have missed a gap that needs such a distortion, or an order of the orbitals or charges.", "Spin–orbit coupling takes the ground state's density of states at the Fermi level from 0.16 to 0.21 per eV per atom.", "By the formula's charges, its Ir has four 5d electrons, and in an octahedron spin–orbit coupling usually leaves such an ion with no moment (J = 0). So the real crystal may well have no moments on Ir, and no order of them. In our tests K₂OsBr₆ and Ba₂YIrO₆ kept their moments even with the coupling, though both are really non-magnetic (Warzanowski et al., doi:10.1103/PhysRevB.108.125120, 2023; and Hammerath et al., arXiv:1707.06027, 2017)."]}, "run_times": {"this_property": ["The learned potential PET-OMat, first guess at the structure, which DFT may not use (30 atoms): 12 s on 4 vCPUs (AMD EPYC).", "The learned potential PET-OMat, screening and relaxations of candidate slabs, 4 runs: from 87 s (at most 96 atoms, 1 face) to 7.6 min (at most 164 atoms, 6 faces) on 16 vCPUs, summing to 16 min.", "r²SCAN relaxation in a fixed cell (120 atoms, 14 k-points, spin-polarised, cell with vacuum, 9 steps): 9.3 min on 32 vCPUs (Intel Xeon).", "r²SCAN relaxation in a fixed cell, 5 runs (spin-polarised, cell with vacuum): from 3.7 min (60 atoms, 28 k-points, 6 steps) to 16 min (90 atoms, 21 k-points, 9 steps) on 16 vCPUs, summing to 45 min.", "r²SCAN single point, 10 runs (spin-polarised): from 21 s (30 atoms, 500 k-points) to 15 min (90 atoms, 40 k-points, cell with vacuum) on 16 vCPUs, summing to 58 min.", "r²SCAN relaxation in a fixed cell (30 atoms, 49 k-points, spin-polarised, cell with vacuum, 6 steps): 7.7 min on 16 vCPUs (Intel Xeon).", "r²SCAN single point (30 atoms, 100 k-points, spin-polarised, cell with vacuum): 6.9 min on 16 vCPUs (AMD EPYC).", "Together these used 41 vCPU-hours.", "These runs were for 7 cuts of its faces together."]}}